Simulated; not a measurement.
{"property": "formation energy and charge levels of a defect in a 2D semiconductor or insulator", "host": "monolayer PtSe₂ (1T)", "formula": "PtSe2", "defect": "an interstitial of Mo inside the layer", "symbol": "Mo_i", "series": ["Interstitials in monolayer PtSe₂, with what is put in changing", "Monolayers with Mo as an interstitial, with the host changing"], "method": "Plane-wave PAW DFT in our DFT code, on a free-standing monolayer that repeats only in its plane, with no symmetry and no vibrations. r²SCAN+rVV10 made 114 rough relaxations in a cell of 36 sites at one k-point, from different sites, remade bonds, random moves and net spins, and from the lowest neutral shapes among 120 relaxations in a learned potential. The search had no starts from the learned potential PET-MAD. In 3,051 other cases its starts gave a neutral form over 0.1 eV (4% of a typical gap) below the other first starts' in 1.0%, and such a form of another defect in 2.4%. That test covered only neutral states. r²SCAN+rVV10 relaxed the lowest few at each charge in the main cell of 75 sites at Γ, and HSE06, which has no dispersion here, relaxed the lowest few of those, and each charge's shape at the next. r²SCAN+rVV10 also tried HSE06's lowest. rev-vdW-DF2 relaxed only r²SCAN+rVV10's lowest, or failing that HSE06's. Each of these three functionals has its own lattice, which is held. Forces were brought under 0.025 eV/Å. The charges from −2 to +2 were tried. The screened hybrid is a single point on HSE06's structure. It is r²SCAN with a share of exact exchange that follows the sheet's calculated screening, from 6% at short range to 100% at long range. Spin–orbit coupling is only in the values that name it, which are single points with any moment along the normal. Each listed charge's lowest state in the main cell was tested by our DFT code's search for lower electronic states. A charged cell is corrected to a lone defect by our own form of the dielectric-slab correction (after Komsa and others, Phys. Rev. X 4, 031044), with r²SCAN+rVV10's static polarisabilities and the far atoms' potentials.", "lab_check_and_known_error": "This kind missed its lab check for levels, sites and ionisation energies, and passed it for the type of doping. The levels were measured by tunnelling in Mo and W dichalcogenides on substrates, while these sheets are free, and are themselves uncertain by 0.1 to 0.35 eV. With spin–orbit shifts added, HSE06's one-electron levels missed 21 measured depths by 0.30 eV on average (14% of the gap, against a mark of 10%), mostly by being shallower, and ordered 87% of clearly different pairs rightly. Its charge transition levels missed 12 by 0.29 eV (15%), the screened hybrid's by 0.27 (14%), and both ordered only 55% rightly. HSE06 had the measured type of doping in 24 of 26 cases, and the site, shape or spin in 10 of 14, some of them measured on thicker crystals, and two hosts' ionisation energies missed by 3% on average. Before doubtful measurements were set aside those were 25 of 29, 10 of 15 and, for three hosts, 6%. No formation energy was checked against a measurement. In r²SCAN+rVV10, and mostly in Mo and W dichalcogenides, a cell about twice as large moved formation energies and levels by 0.02 eV on average (under 1% of the mean energy or gap), though a shallow carrier's can move by 0.2. In that functional VASP repeated 49 formation energies to 0.02 eV on average (0.7% of their mean size), and 99 levels to under 0.01 eV (0.3% of the gap). In 59 cases from across this kind, a search with three times the starts found an HSE06 state that was over 0.1 eV lower (4% of a typical gap) at 10 of 195 charges, by up to 0.85 eV, though at none in a Mo or W dichalcogenide.", "definitions": "A defect counts as named while its guests stay near their sites and no other atom leaves its own by most of a bond. Other defects of the same atoms, such as swaps, weren't searched in full. Charge transition levels are thermodynamic, between the lowest shapes and spins found at each charge, and include the weakly screened energy of charging a sheet in vacuum. Of the band gaps, only the screened hybrid's and G₀W₀'s have that energy too, so a level just beyond another method's edge (a negative depth) can be inside a free sheet's gap. The screened hybrid's depths can be a few tenths of an eV too large, as its gap is mostly wider than G₀W₀'s and lacks spin–orbit coupling. A substrate or a dielectric would narrow the gap, and make donors and acceptors shallower. A carrier spreads over the cell if its mean weight on the outer half of the atoms is over 60% of that on all. A charge that is only such a carrier isn't counted, and a method that doesn't hold a charge has no value for its levels. A defect that is positive at mid-gap acts as a donor, and one that is negative as an acceptor, while a neutral one may still be a deep trap. There two charges are given where a level lies within 0.1 eV, and a neutral defect's spread carrier counts as given up. The screening length is 2π times the in-plane polarisability. One-electron levels are Kohn–Sham eigenvalues above that method's valence band, aligned by the far atoms with no charge correction. They're among the ten bands on either side of the last filled one, less those that spread over the cell. Without spin or spin–orbit coupling each holds two electrons. HSE06's solid reservoirs have r²SCAN+rVV10's cells, which are scaled to its own minimum unless they hold layers, chains or molecules. In a limit that is rich in one of the host's elements, the monolayer sets the other's, and no further compound is considered. A method in which the monolayer is unstable against its elements has no such limits. Heights count from the bent sheet, and nearest atoms are in Å from the defect's middle, with z along the normal. Moments are Hirshfeld's. A small v is a vacancy.", "notes": ["HSE06 suits metals poorly, so its formation energies that rest on metallic Pt are less sure, though the levels don't rest on that. In HSE06, r²SCAN+rVV10 and rev-vdW-DF2 that metal has a cohesion of about 4.9, 6.1 and 5.9 eV an atom.", "In HSE06 and r²SCAN+rVV10 neutral Mo_i is metastable, since the same atoms are lower as another defect, which is described at the end. No barrier between them was calculated, and no other neutral value is of that form.", "In HSE06 the level to the charge +2 lies well inside the valence band, and isn't listed.", "In HSE06 the level to the charge -2 lies well inside the conduction band, and isn't listed."], "host_values": {"lattice_constants_Å": {"HSE06": [3.692], "r²SCAN+rVV10": [3.684], "rev-vdW-DF2": [3.719]}, "bonds_in_HSE06_Å": {"Pt–Se": [2.5]}, "band_gap_eV": {"HSE06": 1.98, "screened hybrid": 2.47, "r²SCAN+rVV10": 1.57, "rev-vdW-DF2": 1.3, "r²SCAN+rVV10 with spin–orbit coupling": 1.4, "G₀W₀ from r²SCAN, on HSE06's structure": 2.35}, "valence_band_from_the_vacuum_eV": {"HSE06": -6.13, "screened hybrid": -6.44, "r²SCAN+rVV10": -5.95, "rev-vdW-DF2": -5.86, "r²SCAN+rVV10 with spin–orbit coupling": -5.75}, "static_screening_length_in_r²SCAN+rVV10_Å": 45.9, "formation_energy_eV_per_formula_unit": {"HSE06": -1.55, "r²SCAN+rVV10": -1.06, "rev-vdW-DF2": -0.88}}, "formation_energy_when_neutral_eV": {"caution": "Some of these results are doubtful; see the notes after them.", "from bcc Mo": {"HSE06": 2.06, "r²SCAN+rVV10": 2.12, "rev-vdW-DF2": 2.18}, "notes_on_the_results": {"caution": ["At the charge 0 the same atoms were 0.5 eV lower as another defect, in HSE06, which isn't counted."]}}, "energy_released_as_the_free_neutral_atom_joins_the_sheet_eV": {"HSE06": 3.2, "r²SCAN+rVV10": 3.87, "rev-vdW-DF2": 4.58}, "charge_with_the_Fermi_level_at_mid_gap": {"HSE06": "0", "screened hybrid": "0", "r²SCAN+rVV10": "0", "rev-vdW-DF2": "0"}, "charges_stable_within_the_gap": {"HSE06": [1, 0], "screened hybrid": [1, 0, -1]}, "charge_transition_levels": [{"transition": "(+1/0)", "caution": "Some of these results are doubtful; see the notes after them.", "from_the_vacuum_eV": {"HSE06": -5.58, "screened hybrid": -5.55, "r²SCAN+rVV10": -5.52, "rev-vdW-DF2": -5.48, "r²SCAN+rVV10 with spin–orbit coupling": -5.49}, "above_the_valence_band_eV": {"HSE06": 0.56, "screened hybrid": 0.89, "r²SCAN+rVV10": 0.43, "rev-vdW-DF2": 0.38, "r²SCAN+rVV10 with spin–orbit coupling": 0.26}, "below_the_conduction_band_eV": {"HSE06": 1.42, "screened hybrid": 1.58, "r²SCAN+rVV10": 1.14, "rev-vdW-DF2": 0.92, "r²SCAN+rVV10 with spin–orbit coupling": 1.13}, "notes_on_the_results": {"caution": ["At the charge 0 the same atoms were 0.5 eV lower as another defect, in HSE06, which isn't counted."]}}, {"transition": "(0/-1)", "caution": "Some of these results are doubtful; see the notes after them.", "from_the_vacuum_eV": {"HSE06": -4.07, "screened hybrid": -4.14, "r²SCAN+rVV10": -4.19, "rev-vdW-DF2": -4.54, "r²SCAN+rVV10 with spin–orbit coupling": -4.22}, "above_the_valence_band_eV": {"HSE06": 2.06, "screened hybrid": 2.3, "r²SCAN+rVV10": 1.76, "rev-vdW-DF2": 1.32, "r²SCAN+rVV10 with spin–orbit coupling": 1.53}, "below_the_conduction_band_eV": {"HSE06": -0.08, "screened hybrid": 0.17, "r²SCAN+rVV10": -0.18, "rev-vdW-DF2": -0.02, "r²SCAN+rVV10 with spin–orbit coupling": -0.13}, "notes_on_the_results": {"caution": ["The defect overlaps its images, so this value depends on the cell's size. In r²SCAN+rVV10 it moves by +0.24 eV from Γ to the zone's boundary. At the charge 0 the same atoms were 0.5 eV lower as another defect, in HSE06, which isn't counted. At the charge -1 the same atoms were 0.4 eV lower as another defect, in HSE06, which isn't counted."]}}], "agreement_of_the_methods": "HSE06, r²SCAN+rVV10 and rev-vdW-DF2 agree on the sign of the formation energy from the elements, and span 0.12 eV, or 6% of the largest. HSE06, screened hybrid, r²SCAN+rVV10 and rev-vdW-DF2 agree on its charge at mid-gap. From the vacuum, the 4 functionals' (+1/0) levels span 0.10 eV, or 5% of HSE06's gap. From the vacuum, the 4 functionals' (0/-1) levels span 0.47 eV, or 24% of HSE06's gap.", "states": [{"charge": 1, "method": "HSE06", "net_spin_μB": 1, "structure": "One Pt lies 1.82 Å along the normal and 0.64 Å sideways from a site of Pt, with 3 Se at 2.38 (×2) and 2.87 Å and 1 Mo at 2.47 Å. From it, that site's other neighbours are 3 Se at 3.35, 4.10 and 4.45 Å. One Mo lies 0.40 Å along the normal and 0.44 Å sideways from a site of Pt, with 4 Se at 2.38, 2.44, 2.51 and 2.55 Å and 2 Pt at 2.47 and 3.21 Å. The sheet bends by 0.1 Å across the cell.", "largest_moments_μB": ["Mo 1.01"], "Bader_charges_e": ["Pt -0.18", "Mo +1.33"], "one_electron_levels_in_the_gap_eV": {"HSE06": ["0.07: up, filled, 69% on Se, 25% on Pt, 5% on Mo", "1.25: up, empty, 42% on Se, 30% on Pt, 28% on Mo", "1.50: up, empty, 45% on Se, 28% on Mo, 26% on Pt", "1.95: up, empty, 55% on Se, 33% on Pt, 13% on Mo", "0.11: down, filled, 64% on Se, 31% on Pt, 5% on Mo", "1.46: down, empty, 45% on Se, 30% on Pt, 25% on Mo", "1.69: down, empty, 47% on Se, 31% on Pt, 22% on Mo", "1.78: down, empty, 47% on Se, 31% on Pt, 23% on Mo"], "r²SCAN+rVV10 with spin–orbit coupling": ["0.03: filled", "0.06: filled", "0.69: empty", "0.85: empty", "0.90: empty", "1.04: empty", "1.15: empty", "1.33: empty"]}, "charge_correction_eV": 0.75, "nearest_atoms": ["Pt 0.49 0.15 1.90", "Mo -0.49 -0.15 -0.35", "Se 1.73 0.83 -1.13", "Se -2.06 1.10 -1.62", "Se -0.16 2.43 1.68", "Se 2.17 -1.54 1.75", "Se -0.04 -2.35 -1.31", "Se -1.94 -1.29 1.36", "Pt -3.69 -0.18 -0.09", "Pt -1.93 3.06 0.00", "Pt -1.90 -3.41 0.00", "Pt 1.75 3.03 0.13", "Pt 3.63 -0.23 0.16", "Se 3.61 1.94 1.42", "Pt 1.81 -3.41 0.11"], "next_states_found": [{"higher_by_eV": {"HSE06": 0.0}, "net_spin_μB": 1, "structure": "One Pt lies 0.65 Å from the sheet's middle plane, in a hollow, with 4 Se at 2.44 (×2), 2.49 and 2.75 Å, 1 Mo at 2.64 Å and 2 Pt at 2.67 Å. One Mo lies 0.54 Å along the normal and 0.95 Å sideways from a site of Pt, with 5 Se at 2.35, 2.51 (×2) and 2.55 (×2) Å and 3 Pt at 2.64 and 2.98 (×2) Å. From it, that site's other neighbours are 1 Se at 4.20 Å. Of the host's atoms, these have drawn apart: Pt–Se from 2.50 to 3.60 Å (×2). The sheet bends by 0.4 Å across the cell."}, {"higher_by_eV": {"HSE06": 0.04}, "net_spin_μB": 1, "structure": "One Pt lies 2.09 Å along the normal and 0.38 Å sideways from a site of Pt, with 3 Se at 2.33 and 2.51 (×2) Å and 1 Mo at 2.69 Å. From it, that site's other neighbours are 3 Se at 3.78 (×2) and 4.92 Å. One Mo lies 0.34 Å along the normal and 0.64 Å sideways from a site of Pt, with 5 Se at 2.38, 2.53 (×2) and 2.57 (×2) Å and 3 Pt at 2.69 and 3.15 (×2) Å. The sheet bends by 0.2 Å across the cell."}]}, {"charge": 0, "method": "HSE06", "net_spin_μB": 2, "structure": "One Pt lies 1.91 Å along the normal and 0.80 Å sideways from a site of Pt, with 2 Se at 2.35 and 2.39 Å and 1 Mo at 2.52 Å. From it, that site's other neighbours are 4 Se at 3.09, 3.37, 4.07 and 4.70 Å. One Mo lies 0.23 Å along the normal and 0.54 Å sideways from a site of Pt, with 5 Se at 2.42, 2.49, 2.51, 2.62 and 3.06 Å and 3 Pt at 2.52, 3.12 and 3.36 Å. The sheet bends by 0.2 Å across the cell.", "largest_moments_μB": ["Mo 1.60", "Se 0.06", "Pt 0.06", "Pt 0.06"], "Bader_charges_e": ["Pt -0.25", "Mo +1.29"], "one_electron_levels_in_the_gap_eV": {"HSE06": ["0.10: up, filled, 59% on Se, 33% on Pt, 7% on Mo", "0.17: up, filled, 68% on Se, 31% on Pt", "0.57: up, filled, 46% on Se, 31% on Mo, 23% on Pt", "1.78: up, empty, 51% on Se, 36% on Pt, 14% on Mo", "0.19 (×2): down, filled, 62% on Se, 36% on Pt", "1.83: down, empty, 54% on Se, 35% on Pt, 12% on Mo", "1.90: down, empty, 57% on Se, 39% on Pt"], "r²SCAN+rVV10 with spin–orbit coupling": ["0.01: filled", "0.08 (×2): filled", "0.11: filled", "0.17: filled", "0.54: filled", "1.11: empty", "1.18: empty", "1.25: empty", "1.34: empty"]}, "nearest_atoms": ["Pt 0.62 0.10 2.03", "Mo -0.62 -0.10 -0.16", "Se 1.68 0.75 -1.10", "Se 2.20 -1.62 1.83", "Se -0.08 -2.34 -1.16", "Se -0.18 2.32 1.67", "Se -2.14 1.03 -1.66", "Se -2.04 -1.37 1.44", "Pt -3.73 -0.24 -0.08", "Pt -1.98 2.97 -0.03", "Se 3.57 1.89 1.42", "Pt 3.59 -0.29 0.19", "Pt 1.71 2.96 0.13", "Pt -1.95 -3.47 0.06", "Pt 1.76 -3.46 0.18"], "next_states_found": [{"higher_by_eV": {"HSE06": 0.19}, "net_spin_μB": 2, "structure": "One Pt lies 1.74 Å along the normal from a site of Pt, with 1 Mo at 2.34 Å and 3 Se at 2.48 Å. From it, that site's other neighbours are 3 Se at 3.93 Å. One Mo lies 0.60 Å along the normal from a site of Pt, with 1 Pt at 2.34 Å and 6 Se at 2.44 (×3) and 3.26 (×3) Å."}, {"higher_by_eV": {"HSE06": 0.33}, "net_spin_μB": 2, "structure": "One Pt lies 0.64 Å from the sheet's middle plane, in a hollow, with 4 Se at 2.43 (×2), 2.51 and 2.80 Å, 1 Mo at 2.62 Å and 2 Pt at 2.67 Å. One Mo lies 0.53 Å along the normal and 0.96 Å sideways from a site of Pt, with 5 Se at 2.35, 2.51 (×2) and 2.56 (×2) Å and 3 Pt at 2.62 and 2.97 (×2) Å. From it, that site's other neighbours are 1 Se at 4.21 Å. Of the host's atoms, these have drawn apart: Pt–Se from 2.50 to 3.59 Å (×2). The sheet bends by 0.4 Å across the cell."}]}, {"charge": -1, "method": "HSE06", "net_spin_μB": 1, "structure": "One Pt lies 0.60 Å from the sheet's middle plane, in a hollow, with 4 Se at 2.42 (×2), 2.50 and 2.84 Å, 1 Mo at 2.61 Å and 2 Pt at 2.68 Å. One Mo lies 0.53 Å along the normal and 0.98 Å sideways from a site of Pt, with 5 Se at 2.34, 2.50 (×2) and 2.57 (×2) Å and 3 Pt at 2.61 and 2.97 (×2) Å. From it, that site's other neighbours are 1 Se at 4.24 Å. Of the host's atoms, these have drawn apart: Pt–Se from 2.50 to 3.58 Å (×2). The sheet bends by 0.4 Å across the cell.", "largest_moments_μB": ["Mo 0.86"], "Bader_charges_e": ["Pt -0.15", "Mo +1.29"], "one_electron_levels_in_the_gap_eV": {"HSE06": ["0.07: up, filled, 74% on Se, 26% on Pt", "0.37: up, filled, 65% on Se, 34% on Pt", "0.42: up, filled, 61% on Se, 38% on Pt", "1.22: up, filled, 59% on Se, 37% on Pt", "1.82 (×2): up, empty, 60% on Se, 35% on Pt", "0.08: down, filled, 74% on Se, 26% on Pt", "0.38: down, filled, 65% on Se, 35% on Pt", "0.46: down, filled, 61% on Se, 38% on Pt", "1.26: down, filled, 56% on Se, 36% on Pt, 7% on Mo", "1.77: down, empty, 49% on Se, 31% on Pt, 19% on Mo", "1.80: down, empty, 62% on Se, 37% on Pt", "1.87: down, empty, 58% on Se, 33% on Pt, 9% on Mo"], "r²SCAN+rVV10 with spin–orbit coupling": ["0.04 (×2): filled", "0.26: filled", "0.30 (×2): filled", "0.33: filled", "0.93 (×2): filled", "1.19 (×2): empty", "1.23 (×2): empty", "1.27: empty"]}, "charge_correction_eV": 0.72, "nearest_atoms": ["Pt -1.13 0.65 0.62", "Mo 1.13 -0.65 0.73", "Se 2.74 -1.58 2.15", "Se 0.43 -2.30 -1.02", "Se 2.21 0.78 -1.02", "Se -1.05 -1.45 1.81", "Se 0.73 1.64 1.81", "Se -1.85 1.07 -1.74", "Pt -3.56 -0.01 -0.30", "Pt -1.77 3.09 -0.30", "Se -3.57 2.06 1.00", "Pt 4.04 -0.24 0.36", "Pt 2.23 -3.38 0.36", "Pt 2.16 2.94 0.21", "Pt -1.47 -3.35 0.21", "Se 4.02 -2.32 -1.00"], "next_states_found": [{"higher_by_eV": {"HSE06": 0.72}, "net_spin_μB": 1, "structure": "One Pt lies 1.70 Å along the normal and 0.73 Å sideways from a site of Pt, with 5 Se at 2.41, 2.44, 2.46, 2.55 and 3.07 Å and 1 Mo at 2.84 Å. From it, that site's other neighbours are 2 Se at 4.28 and 4.49 Å. One Se lies 0.36 Å outwards and 1.10 Å sideways from a site of Se, with 2 Pt at 2.44 and 2.50 Å and 1 Mo at 2.57 Å. From it, that site's other neighbours are 1 Pt at 3.58 Å. One Se lies 0.41 Å outwards and 0.98 Å sideways from a site of Se, with 3 Pt at 2.50 (×2) and 2.55 Å. From it, that site's other neighbours are 1 Pt at 3.57 Å. One Mo lies 0.56 Å along the normal and 0.89 Å sideways from a site of Pt, with 5 Se at 2.34, 2.48 (×2), 2.57 and 2.69 Å and 3 Pt at 2.84 and 2.91 (×2) Å. Of the host's atoms, these have drawn apart: Pt–Se from 2.50 to 3.20 Å. The sheet bends by 0.3 Å across the cell. Its moments are opposed (a broken-symmetry state), so this isn't a true gap between multiplets."}]}], "lowest_neutral_shapes_of_the_search": [{"method": "r²SCAN+rVV10, roughly, in the small cell", "above_the_lowest_eV": 0.0, "net_spin_μB": 2, "structure": "One Pt lies 1.89 Å along the normal and 0.63 Å sideways from a site of Pt, with 3 Se at 2.34, 2.39 and 2.81 Å and 1 Mo at 2.54 Å. From it, that site's other neighbours are 3 Se at 3.44, 4.03 and 4.69 Å. One Mo lies 0.37 Å along the normal and 0.55 Å sideways from a site of Pt, with 5 Se at 2.41, 2.50 (×2), 2.58 and 3.12 Å and 3 Pt at 2.54, 3.13 and 3.33 Å."}, {"method": "r²SCAN+rVV10, roughly, in the small cell", "above_the_lowest_eV": 0.21, "net_spin_μB": 2, "structure": "One Pt lies 1.75 Å along the normal and 0.16 Å sideways from a site of Pt, with 1 Mo at 2.36 Å and 3 Se at 2.43 (×2) and 2.54 Å. From it, that site's other neighbours are 3 Se at 3.84 and 4.00 (×2) Å. One Mo lies 0.61 Å along the normal from a site of Pt, with 1 Pt at 2.36 Å and 4 Se at 2.43 (×3) and 3.14 Å."}, {"method": "r²SCAN+rVV10, roughly, in the small cell", "above_the_lowest_eV": 0.32, "net_spin_μB": 0, "structure": "One Pt lies 2.04 Å along the normal and 0.40 Å sideways from a site of Pt, with 3 Se at 2.30 and 2.52 (×2) Å and 1 Mo at 2.64 Å. From it, that site's other neighbours are 3 Se at 3.75 (×2) and 4.89 Å. One Mo lies 0.33 Å along the normal and 0.65 Å sideways from a site of Pt, with 5 Se at 2.39, 2.54 (×2) and 2.56 (×2) Å and 3 Pt at 2.64 and 3.14 (×2) Å. The sheet bends by 0.2 Å across the cell."}, {"method": "r²SCAN+rVV10, roughly, in the small cell", "above_the_lowest_eV": 0.35, "net_spin_μB": 0, "structure": "One Pt lies 0.62 Å from the sheet's middle plane, in a hollow, with 4 Se at 2.44 (×2), 2.52 and 2.68 Å, 1 Mo at 2.58 Å and 2 Pt at 2.65 Å. One Mo lies 0.47 Å along the normal and 0.92 Å sideways from a site of Pt, with 5 Se at 2.35, 2.51 (×2) and 2.58 (×2) Å and 3 Pt at 2.58 and 2.96 (×2) Å. From it, that site's other neighbours are 1 Se at 4.15 Å. Of the host's atoms, these have drawn apart: Pt–Se from 2.51 to 3.52 Å (×2). The sheet bends by 0.2 Å across the cell."}], "the_same_neutral_atoms_as_another_defect": {"lower_by_eV": {"HSE06": 0.49, "r²SCAN+rVV10": 0.7}, "method": "HSE06", "net_spin_μB": 0, "structure": "One Se lies 1.89 Å outwards from a site of Se, with 1 Mo at 2.21 Å. From it, that site's other neighbours are 3 Pt at 3.90 Å. One Mo lies 0.32 Å inwards from a site of Se, with 4 Se at 2.21 and 3.09 (×3) Å and 3 Pt at 2.44 Å."}, "run_times": ["r²SCAN+rVV10 single point in our DFT code (36 atoms): 16 s on 4 vCPUs (AMD EPYC).", "r²SCAN+rVV10 rough relaxations of the search, up to eight in turn, in our DFT code, 23 runs (37 atoms): 101 to 2,479 s each on 4 vCPUs (AMD EPYC 9755).", "relaxations with a learned potential, and not DFT (37 atoms): 6 s on one shared H100.", "r²SCAN+rVV10 single point in our DFT code, 7 runs (75 to 76 atoms): 33 to 253 s each on 16 vCPUs (AMD EPYC, AMD EPYC 9755).", "r²SCAN+rVV10 relaxation in our DFT code, 22 runs (76 atoms): 118 to 620 s each on 16 vCPUs (AMD EPYC 9755, Intel Xeon 6975P-C).", "HSE06 single point in our DFT code (75 atoms): 15 s on one H200.", "HSE06 relaxation in our DFT code, 24 runs (76 atoms): 11 to 28 s each on one H100.", "r²SCAN+rVV10 search for a lower electronic state in our DFT code, 8 runs (76 atoms): 244 to 821 s each on 16 vCPUs (AMD EPYC 9755, Intel Xeon 6975P-C).", "HSE06 search for a lower electronic state in our DFT code, 8 runs (76 atoms): 26 to 59 s each on one H100.", "screened hybrid single point in our DFT code (75 atoms): 23 s on one H200.", "screened hybrid single point with a search for a lower electronic state in our DFT code, 5 runs (76 atoms): 45 to 98 s each on one H100.", "rev-vdW-DF2 single point in our DFT code (75 atoms): 21 s on 16 vCPUs (AMD EPYC).", "rev-vdW-DF2 relaxation with a search for a lower electronic state in our DFT code, 5 runs (76 atoms): 104 to 293 s each on 16 vCPUs (AMD EPYC 9755).", "r²SCAN+rVV10 spin–orbit single point in our DFT code (75 atoms): 12 s on one H100.", "r²SCAN+rVV10 spin–orbit single point with a search for a lower electronic state in our DFT code, 5 runs (76 atoms): 19 to 44 s each on one H100."]}